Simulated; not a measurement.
{"formula": "CuSe2", "space_group": "Pa-3", "property": "band gap", "method": {"name": "HSE06, without phonons or spin–orbit coupling", "program": "dft", "known_error": "In our tests HSE06 closed several narrow gaps, of up to 0.3 eV, and an optical one of 0.75 eV. A zero can also be false where the real crystal has a lower symmetry."}, "notes": ["The calculation keeps the crystal's symmetry, so it could miss a gap that needs orbitals or charges to order, or atoms to pair.", "The remaining notes are on the crystal's structure and ground state.", "The measured crystal that matches it was made under high pressure, and may be only metastable at normal pressure.", "A real form can lie above another if it is made at high pressure or temperature. DFT can also misrank two forms, as r²SCAN puts rutile above anatase, and hcp Co above bcc."], "caution": "The crystal's structure or ground state is in some doubt; see the notes after the results.", "values": {"band_gap_eV": 0.0}, "measured": ["Measured: band gap 0 eV (a metal, no gap)."], "structure": {"cell": {"a": 6.132}, "sites": [["Cu", "4a", 0, 0, 0], ["Se", "8c", 0.3901, 0.3901, 0.3901]], "relaxed_in": "r²SCAN", "starting_structure": "a measured one from the Crystallography Open Database"}, "ground_state": {"method": "r²SCAN", "program": "dft", "energy_above_hull_meV_per_atom": 9, "band_gap_eV": 0.0, "magnetic_order": "none"}, "notes_on_the_results": {"notes": ["The remaining notes are on the crystal's structure and ground state.", "Another structure of this formula, a measured one (COD 4105298) in space group Pnnm, lies 6 meV per atom below the crystal."]}, "run_times": {"this_property": ["HSE06 single point with band energies (12 atoms, 54 k-points, bands at 3 k-points): 69 s on 16 vCPUs (AMD EPYC).", "HSE06 single point (12 atoms, 54 k-points): 24 s on 16 vCPUs (AMD EPYC).", "Together these used 25 vCPU-minutes."]}}